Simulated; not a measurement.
{"formula": "Mn2FeAuN", "space_group": "P4/mmm", "property": "Mössbauer parameters", "of": {"nucleus": "197Au"}, "method": {"name": "r²SCAN", "program": "dft", "known_error": "Those of linear gold(I) were 11 to 38% too small, and those of square-planar gold(III) up to 1.9 mm/s off, most of all where the measured one is near zero. These runs use the DFT code's usual PAW data, as the ground state did."}, "notes": ["The hyperfine field rests on the calculated magnetic order, leaves out its orbital and dipolar parts, which can be as large, and isn't given as a value. It has hardly been tested at this nucleus, and may be several times off.", "Spin–orbit coupling is left out, which can move the gradients at and beside Au. In our tests it moved some heavy elements' by next to nothing, and Bi's in Bi₂Se₃ by over half.", "The gradients are those of the magnetic state, whose order, uneven filling of the orbitals or slight distortion can give a site a gradient or an asymmetry that the structure's symmetry forbids.", "The line was fitted to shifts from −1.47 to +2.45 mm/s, so one outside that range may be further off.", "The remaining notes are on the crystal's structure and ground state.", "r²SCAN can give a metal moments that are too large, or that the real one lacks, and can choose the wrong order.", "r²SCAN's large moments on Mn made several metals' volumes over 5% too large in our tests.", "r²SCAN puts the magnetic metals Cr, Fe and Co too low in energy beside many of their compounds, so this crystal's energy above the hull may be too high."], "values": {"sites": {"Au": {"isomer_shift_mm_per_s": null, "quadrupole_splitting_mm_per_s": -0.17, "Vzz_1e21_V_per_m2": -1.58, "asymmetry": 0, "Vzz_axis": "along c", "contact_hyperfine_field_T": null}}}, "structure": {"cell": {"a": 4.058, "c": 3.793}, "sites": [["Mn", "2e", 0, 0.5, 0.5], ["Fe", "1a", 0, 0, 0], ["Au", "1c", 0.5, 0.5, 0], ["N", "1b", 0, 0, 0.5]], "relaxed_in": "r²SCAN", "starting_structure": "a calculated one from the Alexandria database"}, "ground_state": {"method": "r²SCAN", "program": "dft", "energy_above_hull_meV_per_atom": 27, "magnetic_order": "ferromagnetic"}, "notes_on_the_results": {"notes": ["The parameters are for atoms at rest. Velocities are for the γ ray of 77.3 keV. The splitting has the sign of eQVzz, for the ground level's tabulated quadrupole moment Q of +547 mb (Stone, IAEA, INDC(NDS)-0833, 2021).", "At Au the isomer shift comes out as +2.96 mm/s.", "At Au the calculation gives a contact hyperfine field of −326.5 T, counted as positive along the crystal's net spin moment.", "By Löwdin's projections in the DFT code, Au's d orbitals hold 9.67 electrons, and dxy + dx²−y² − (dxz + dyz)/2 − dz² is +0.01, with z along the axis of Vzz. These counts move charge from anions to cations, so they compare only between sites with like neighbours, and to about 0.03 electron. A positive imbalance makes Vzz more positive, but uneven p orbitals, which aren't counted, often outweigh it.", "The isomer shift is against a source in Pt, from the density at the nucleus by a straight line that is fitted to the measured shifts of 12 sites. It misses those by nearly a fifth of their range, so the shift isn't given as a value."]}, "run_times": {"this_property": ["r²SCAN single point with electric field gradients (5 atoms, 5,880 k-points, spin-polarised): 3.7 min on 4 vCPUs (Intel Xeon).", "r²SCAN single point with electric field gradients on a coarser k-mesh as a check (5 atoms, 2,816 k-points, spin-polarised): 88 s on 4 vCPUs (Intel Xeon).", "r²SCAN single point (5 atoms, 1,728 k-points, spin-polarised): 53 s on 4 vCPUs (AMD EPYC).", "Together these used 24 vCPU-minutes."]}}